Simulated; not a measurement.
{"formula": "Ca2CuZn2P3", "space_group": "P6_3/mmc", "property": "point defect", "of": {"defect": "Li on Ca's site"}, "method": {"name": "r²SCAN supercell at one k-point, searched from several starting structures in PBEsol, corrected for its size, and set against HSE06's band edges", "program": "VASP 6.6.1, with our DFT code for the band edges and the permittivity, and pydefect 0.10.1 for the correction", "known_error": "Twenty-four acceptors' levels were 0.26 eV from measured ones on average, and mostly too deep; formation energies were 0.5 eV off for Schottky and Frenkel pairs, nearly all in halides, and a like calculation of neutral oxygen vacancies was 0.8 eV off."}, "notes": ["Charges from +1 to −1 were calculated, in a supercell of 112 atoms whose images lie 10.6 Å apart. There, at one mean-value k-point, away from Γ, VASP relaxed eight defect structures with PBEsol, and then, with r²SCAN, the best at each charge that the defect held. A relaxation stops, often at its first step in the second functional, once it is predicted to gain under 4 meV more in the first or 8 meV in the second, and that gain is counted. One that runs out of steps may have up to 50 meV left. The size correction (after Kumagai and Oba) uses a static permittivity of 16 to 20 by axis.", "Only the nearest neighbours are listed, so longer bonds may be left out."], "caution": "Some of these results are doubtful; see the notes after them.", "values": {"host_band_gap_eV": 0.88, "stable_charges": [0, -1], "transition_levels": [{"charges": "0/-1", "above_valence_band_eV": 0.02, "below_conduction_band_eV": 0.87, "kind": "shallow acceptor"}], "formation_energy_with_fermi_level_at_valence_band_top_eV": {"0": 0.25, "-1": 0.26}, "formation_energy_with_fermi_level_in_mid_gap_eV": -0.18, "growth_for_these_energies": {"favours_the_defect": "most", "chemical_potentials_from_elements_at_0_K_eV": {"Li": -1.17, "Ca": -2.63}, "in_equilibrium_with": ["solid CaZn₂P₂ from the Materials Project", "solid LiCu₂P₂ from the Materials Project", "solid LiZnP from the Materials Project"]}}, "structure": {"cell": {"a": 4.015, "c": 21.465}, "sites": [["Ca", "4e", 0, 0, 0.1586], ["Cu", "2c", "1/3", "2/3", 0.25], ["Zn", "4f", "1/3", "2/3", 0.5424], ["P", "2d", "1/3", "2/3", 0.75], ["P", "4f", "1/3", "2/3", 0.0749]], "relaxed_in": "r²SCAN", "starting_structure": "a measured one from the Crystallography Open Database"}, "ground_state": {"method": "r²SCAN", "program": "our DFT code", "energy_above_hull_meV_per_atom": 0, "magnetic_order": "none"}, "notes_on_the_results": {"notes": ["Aligned by the mean electrostatic potential, HSE06's valence-band top lies 0.30 eV below r²SCAN's, and its conduction-band bottom 0.14 eV above r²SCAN's, whose gap is 0.44 eV with the supercell's settings. Unless it is said below, a deep level stays put while those edges move, so its depth changes by that edge's shift.", "The level (0/−1) is shallow: no deeper state of its hole was found by a search that began in PBEsol, and a hydrogen-like model with a calculated band mass of 0.37 free-electron masses binds it by roughly 0.016 eV.", "At a charge of −1, it has 3 Cu at 2.90 to 2.93 Å, 6 P at 2.98 Å, 3 Zn at 3.44 Å and 1 Ca at 3.77 Å, where Ca had 6 P at 2.93 to 3.04 Å, 3 Cu at 3.04 Å, 3 Zn at 3.40 Å and 1 Ca at 3.93 Å.", "With the Fermi level at the valence-band top, the formation energy is 1.07 eV at a charge of +1. By these runs that charge is never stable, and in a larger cell the defect may not keep it.", "With the Fermi level less than 0.62 eV below the conduction-band bottom its energy is below zero, so it would form until it had pushed the Fermi level back.", "The remaining notes are on the crystal's structure and ground state.", "In r²SCAN, a gap as narrow as this crystal's is often half the real one, or less."]}, "run_times": {"this_property": ["Our DFT code, r²SCAN single point (16 atoms, 72 k-points): 12 s on 4 vCPUs (AMD EPYC).", "Our DFT code, HSE06 single point with band energies (16 atoms, 98 k-points, bands at 1 k-point): 2.2 min on 16 vCPUs (AMD EPYC).", "Our DFT code, r²SCAN single point with band energies (16 atoms, 98 k-points, bands at 4 k-points): 12 s on 4 vCPUs (AMD EPYC).", "Our DFT code, r²SCAN DFPT Γ-point phonons, permittivity and Born charges with their ground state (16 atoms, 162 k-points, further k-points of its own for the field's response): 1.8 min on 16 vCPUs (AMD EPYC).", "pydefect, finite-size charge corrections, 8 runs: 2 to 3 s each on 4 vCPUs, summing to 19 s.", "Its runs, timed or not, include those on the perfect crystal, and any on an element, but not those behind its hull of competing phases."]}}